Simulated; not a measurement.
{"material": "amorphous Ga₂₅Ge₁₄Se₆₁", "nominal_atomic_percent": {"Ga": 25.0, "Ge": 14.0, "Se": 61.0}, "how_its_cells_were_made": "A learned potential (a NEP) cooled 6 melts of about 100 atoms (starting temperature 1200 K) at 0.7 K/ps, under 0.3 GPa, and another, PET-MAD, annealed them. VASP, in r²SCAN+rVV10 without spin, then relaxed each glass's atoms and volume at 0 K. The melts were cooled under a load, which was chosen to bring six trial glasses near their measured densities. So fast a quench leaves more disorder than a real glass has, and the composition may really crystallise or unmix.", "cell": "Number 6 of 6. One cell's values scatter about the glass's.", "atoms_in_the_cell": {"Ga": 26, "Ge": 14, "Se": 62}, "structure": {"method": "A learned potential's quench, last relaxed in r²SCAN+rVV10 by our DFT code.", "cubic_cell_side_angstrom": 14.007, "positions_angstrom": {"Ga": [[4.39, 11.25, 0.76], [13.24, 8.01, 2.77], [7.17, 8.54, 0.68], [1.85, 10.74, 2.7], [6.73, 11.38, 11.63], [12.38, 11.67, 8.35], [11.96, 5.66, 5.23], [13.38, 3.79, 11.61], [6.82, 4.7, 11.85], [0.07, 2.4, 4.82], [1.55, 13.28, 9.02], [8.28, 5.09, 5.94], [9.25, 9.91, 8.69], [10.5, 1.98, 5.81], [2.88, 13.63, 2.78], [2.17, 4.7, 6.92], [10.99, 9.44, 5.56], [0.94, 1.93, 0.74], [1.27, 6.62, 13.81], [3.77, 6.82, 8.33], [10.98, 4.62, 8.76], [3.44, 5.19, 11.03], [12.48, 8.15, 8.71], [8.11, 3.37, 8.66], [3.9, 12.42, 6.04], [0.56, 0.44, 12.16]], "Ge": [[4.68, 13.56, 9.34], [1.76, 5.61, 3.52], [8.78, 11.82, 5.91], [8.13, 2.66, 0.87], [6.68, 0.98, 6.34], [10.02, 10.73, 2.11], [9.03, 13.6, 13.54], [9.72, 5.9, 1.24], [13.23, 10.81, 10.56], [13.72, 9.46, 13.94], [11.64, 1.71, 0.11], [5.62, 10.85, 3.52], [7.46, 5.7, 2.41], [6.17, 7.86, 9.84]], "Se": [[10.01, 12.2, 8.22], [8.84, 5.68, 8.26], [3.89, 7.77, 10.61], [10.83, 11.56, 4.42], [2.21, 12.31, 0.77], [5.08, 13.08, 11.59], [6.61, 3.33, 6.72], [13.52, 4.55, 3.65], [13.44, 10.4, 2.22], [12.26, 0.91, 4.62], [9.79, 13.1, 1.72], [7.08, 6.57, 4.6], [11.16, 7.58, 3.92], [1.95, 1.87, 2.97], [7.63, 6.92, 11.36], [13.72, 13.44, 7.59], [5.71, 6.82, 1.26], [10.5, 0.96, 12.22], [4.5, 0.67, 5.48], [2.42, 5.16, 1.3], [11.45, 5.07, 11.02], [3.91, 9.45, 2.47], [7.02, 0.86, 13.8], [12.95, 9.7, 6.88], [1.1, 5.62, 11.57], [12.65, 5.87, 7.53], [8.85, 9.02, 6.49], [1.69, 7.01, 7.34], [13.48, 1.73, 10.5], [0.75, 2.8, 7.01], [7.65, 9.86, 2.78], [4.68, 4.38, 12.82], [10.38, 2.27, 8.23], [6.69, 3.39, 2.56], [8.79, 4.36, 13.38], [5.91, 7.43, 7.54], [3.41, 11.72, 8.32], [5.33, 12.98, 2.35], [6.87, 13.77, 8.38], [10.24, 2.26, 1.93], [1.87, 12.32, 4.59], [5.62, 9.89, 13.23], [2.48, 1.54, 13.04], [1.94, 8.96, 13.48], [10.11, 4.14, 4.71], [3.46, 4.72, 4.82], [1.15, 7.81, 4.09], [10.59, 8.61, 10.07], [12.94, 7.2, 0.46], [8.98, 11.71, 12.16], [8.62, 0.52, 5.03], [13.15, 3.59, 0.08], [6.85, 10.19, 9.5], [1.17, 12.23, 11.21], [3.9, 4.39, 8.79], [9.39, 8.05, 0.1], [12.19, 10.74, 12.76], [3.01, 1.16, 9.29], [13.35, 0.04, 0.44], [0.32, 8.75, 10.13], [7.1, 2.68, 10.6], [5.5, 10.69, 5.79]]}}, "density": {"method": "The volume that VASP's r²SCAN+rVV10 gave after the learned potential's quench.", "known_error": "It was about 4% under the measured density in 32 chalcogenide glasses and films.", "g_per_cm3": 4.67}, "thermal_conductivity": {"method": "Calculated by the harmonic theory of Allen and Feldman, in r²SCAN+rVV10 without spin, by our plane-wave PAW DFT code. That relaxed the cell's atoms again at its volume, to 0.003 eV/Å, and found its force constants by perturbation theory, at 420 eV and Γ. They were interpolated to 4×4×4 wavevectors, with the long-ranged forces of the Born charges. A mode's diffusivity sums its couplings to the others by the heat flux, and we gave that sum's delta function a Gaussian's standard deviation of 0.46 meV, which is four spacings of the lower half of the modes. The modes have Bose–Einstein statistics, and the structure is frozen at every temperature. Anharmonicity, the long free paths of sound waves, any electrons' heat and a film's interfaces are left out.", "known_error": "It usually reads low, and it failed its check on changes. For about 35 chalcogenide glasses and films at room temperature, it gave a median of about 0.75 of the measured value, and 0.6 to 1.15 for eight in ten. Most bulk selenides read about 0.7, as did Ge₂Sb₂Te₅, the best-measured film, while one laboratory's films and two Te-rich glasses mostly read high. It followed the changes among bulk Ge–Ga–Se glasses, but among like tellurides it did worse than assuming none. Other temperatures are unchecked, and many such glasses soften or crystallise below 600 K.", "at_300_k_w_per_m_k": 0.199, "along_x_y_and_z_at_300_k_w_per_m_k": [0.187, 0.183, 0.226], "by_temperature_w_per_m_k": {"100 K": 0.171, "150 K": 0.186, "200 K": 0.193, "250 K": 0.197, "300 K": 0.199, "400 K": 0.201, "500 K": 0.202, "600 K": 0.203}}, "dielectric_response": {"method": "Perturbation theory in r²SCAN+rVV10 by our DFT code, on one shifted k-point, with the ions' part from the harmonic modes at Γ. One soft mode can dominate that part in a cell.", "known_error": "These weren't checked against measurements, and defect levels in a quenched cell's gap can inflate them. In 99 chalcogenide cells the electronic constant was a median 6% above that of a method in VASP, and the static one 9%. In this cell, the program warned that the k-points may be too few for this response.", "electronic_dielectric_constant": 7.14, "static_dielectric_constant": 10.9, "mean_born_charges_e": {"Ga": 2.46, "Ge": 2.29, "Se": -1.55}}, "run_times": ["r²SCAN+rVV10 relaxation, perturbation theory with a field and Allen–Feldman sums in our DFT code (102 atoms): 3,329 s on 16 vCPUs (AMD EPYC)."]}